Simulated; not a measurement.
{"formula": "RbCr3O8", "space_group": "C2/m", "property": "shifts of the vibrations at Γ with pressure", "method": {"name": "harmonic modes at Γ, from force constants by displacements in r²SCAN+U, in cells with 2% less and more volume, with the shape and atoms relaxed, in the same magnetic order", "program": "The DFT code, with our own scripts for the modes and their slopes", "known_error": "We haven't tested a magnet's slopes against measurement, but in 14 insulators without moments, half of 62 measured slopes, all under 10 cm⁻¹ per GPa, were met within 0.4."}, "notes": ["A Grüneisen parameter is −d ln ν/d ln V, and a slope is that times the frequency over the bulk modulus, both at zero pressure and 0 K.", "In our tests, two codes' Grüneisen parameters differed by up to 0.15 for lines above 170 cm⁻¹, and mostly by up to 0.4 for those from 90 to 150, and none under 90 was compared. For a line near 90 cm⁻¹ that pressure softens fast, they were −5.9 and −4.4.", "Polar modes are taken at their transverse frequencies.", "The magnetic order lowers the symmetry, and so splits some lines. Their means are given.", "The cell's angles change too, so the axes' changes needn't add up to the volume's.", "The remaining notes are on the crystal's structure and ground state.", "In our tests on oxides, the gap in r²SCAN with a U missed measured ones by 0.5 eV on average, and was about as often too wide as too narrow.", "r²SCAN+U can choose the wrong magnetic order, or give one to a crystal that really has none."], "structure": {"cell": {"a": 8.614, "b": 5.451, "c": 8.017, "beta": 95.83}, "sites": [["Rb", "2a", 0, 0, 0], ["Cr", "2c", 0, 0, 0.5], ["Cr", "4i", 0.3754, 0, 0.6953], ["O", "4i", 0.2248, 0, 0.5534], ["O", "4i", 0.323, 0, 0.8809], ["O", "8j", 0.0176, 0.2496, 0.3273]], "relaxed_in": "r²SCAN+U (U = 1 eV on Cr)", "starting_structure": "a calculated one from the Materials Project"}, "values": {"highest_mode_slope_cm-1_per_GPa": 3.1, "highest_mode_gruneisen_parameter": 0.07, "least_gruneisen_parameter_of_modes_from_50_cm-1": -0.02, "modes": [{"frequency_cm-1": 56, "symmetry": "Bu", "allowed_in": "infrared", "gruneisen_parameter": 0.9, "slope_cm-1_per_GPa": 2.1, "kinetic_energy_and_motion": "Rb 76%"}, {"frequency_cm-1": 72, "symmetry": "Au", "allowed_in": "infrared", "gruneisen_parameter": 3.9, "slope_cm-1_per_GPa": 11.2, "kinetic_energy_and_motion": "Rb 76%"}, {"frequency_cm-1": 90, "symmetry": "Bg", "allowed_in": "Raman", "gruneisen_parameter": 3.4, "slope_cm-1_per_GPa": 12.3, "kinetic_energy_and_motion": "O 100%"}, {"frequency_cm-1": 108, "symmetry": "Bu", "allowed_in": "infrared", "gruneisen_parameter": 3.2, "slope_cm-1_per_GPa": 14.0, "kinetic_energy_and_motion": "Rb 71%, O 18%"}, {"frequency_cm-1": 121, "symmetry": "Ag", "allowed_in": "Raman", "gruneisen_parameter": 1.5, "slope_cm-1_per_GPa": 7.1, "kinetic_energy_and_motion": "O 67%, Cr 33%"}, {"frequency_cm-1": 134, "symmetry": "Bg", "allowed_in": "Raman", "gruneisen_parameter": 2.2, "slope_cm-1_per_GPa": 11.8, "kinetic_energy_and_motion": "O 63%, Cr 37%"}, {"frequency_cm-1": 157, "symmetry": "Au", "allowed_in": "infrared", "gruneisen_parameter": 0.3, "slope_cm-1_per_GPa": 2.2, "kinetic_energy_and_motion": "O 97%"}, {"frequency_cm-1": 159, "symmetry": "Bu", "allowed_in": "infrared", "gruneisen_parameter": 1.4, "slope_cm-1_per_GPa": 9.0, "kinetic_energy_and_motion": "O 79%"}, {"frequency_cm-1": 159, "symmetry": "Ag", "allowed_in": "Raman", "gruneisen_parameter": 0.4, "slope_cm-1_per_GPa": 2.5, "kinetic_energy_and_motion": "O 60%, Cr 40%"}, {"frequency_cm-1": 217, "symmetry": "Bg", "allowed_in": "Raman", "gruneisen_parameter": 1.21, "slope_cm-1_per_GPa": 10.5, "kinetic_energy_and_motion": "O 96%"}, {"frequency_cm-1": 225, "symmetry": "Au", "allowed_in": "infrared", "gruneisen_parameter": 0.75, "slope_cm-1_per_GPa": 6.8, "kinetic_energy_and_motion": "O 95%"}, {"frequency_cm-1": 279, "symmetry": "Ag", "allowed_in": "Raman", "gruneisen_parameter": 1.19, "slope_cm-1_per_GPa": 13.3, "kinetic_energy_and_motion": "O 72%, Cr 28%"}, {"frequency_cm-1": 283, "symmetry": "Bu", "allowed_in": "infrared", "gruneisen_parameter": -0.02, "slope_cm-1_per_GPa": -0.2, "kinetic_energy_and_motion": "Cr 79%, O 21%"}, {"frequency_cm-1": 294, "symmetry": "Au", "allowed_in": "infrared", "gruneisen_parameter": 0.52, "slope_cm-1_per_GPa": 6.1, "kinetic_energy_and_motion": "Cr 58%, O 42%"}, {"frequency_cm-1": 351, "symmetry": "Bu", "allowed_in": "infrared", "gruneisen_parameter": 0.19, "slope_cm-1_per_GPa": 2.7, "kinetic_energy_and_motion": "O 90%"}, {"frequency_cm-1": 376, "symmetry": "Bu", "allowed_in": "infrared", "gruneisen_parameter": 0.05, "slope_cm-1_per_GPa": 0.8, "kinetic_energy_and_motion": "Cr 60%, O 40%"}, {"frequency_cm-1": 377, "symmetry": "Ag", "allowed_in": "Raman", "gruneisen_parameter": 0.28, "slope_cm-1_per_GPa": 4.3, "kinetic_energy_and_motion": "O 99%"}, {"frequency_cm-1": 388, "symmetry": "Au", "allowed_in": "infrared", "gruneisen_parameter": 0.17, "slope_cm-1_per_GPa": 2.6, "kinetic_energy_and_motion": "O 82%, Cr 18%"}, {"frequency_cm-1": 395, "symmetry": "Ag", "allowed_in": "Raman", "gruneisen_parameter": 0.22, "slope_cm-1_per_GPa": 3.5, "kinetic_energy_and_motion": "O 78%, Cr 22%"}, {"frequency_cm-1": 401, "symmetry": "Bg", "allowed_in": "Raman", "gruneisen_parameter": 0.29, "slope_cm-1_per_GPa": 4.7, "kinetic_energy_and_motion": "O 95%"}, {"frequency_cm-1": 408, "symmetry": "Bu", "allowed_in": "infrared", "gruneisen_parameter": 0.79, "slope_cm-1_per_GPa": 12.8, "kinetic_energy_and_motion": "O 69%, Cr 31%"}, {"frequency_cm-1": 436, "symmetry": "Bg", "allowed_in": "Raman", "gruneisen_parameter": 0.16, "slope_cm-1_per_GPa": 2.8, "kinetic_energy_and_motion": "O 77%, Cr 23%"}, {"frequency_cm-1": 455, "symmetry": "Au", "allowed_in": "infrared", "gruneisen_parameter": 0.28, "slope_cm-1_per_GPa": 5.1, "kinetic_energy_and_motion": "O 74%, Cr 26%"}, {"frequency_cm-1": 459, "symmetry": "Ag", "allowed_in": "Raman", "gruneisen_parameter": 0.42, "slope_cm-1_per_GPa": 7.7, "kinetic_energy_and_motion": "O 85%, Cr 15%"}, {"frequency_cm-1": 482, "symmetry": "Bu", "allowed_in": "infrared", "gruneisen_parameter": 0.37, "slope_cm-1_per_GPa": 7.0, "kinetic_energy_and_motion": "O 69%, Cr 31%"}, {"frequency_cm-1": 828, "symmetry": "Au", "allowed_in": "infrared", "gruneisen_parameter": 0.1, "slope_cm-1_per_GPa": 3.2, "kinetic_energy_and_motion": "O 64%, Cr 36%; stretches Cr–O"}, {"frequency_cm-1": 849, "symmetry": "Bu", "allowed_in": "infrared", "gruneisen_parameter": 0.04, "slope_cm-1_per_GPa": 1.3, "kinetic_energy_and_motion": "O 77%, Cr 23%; stretches Cr–O"}, {"frequency_cm-1": 850, "symmetry": "Bg", "allowed_in": "Raman", "gruneisen_parameter": 0.11, "slope_cm-1_per_GPa": 3.9, "kinetic_energy_and_motion": "O 69%, Cr 31%; stretches Cr–O"}, {"frequency_cm-1": 879, "symmetry": "Ag", "allowed_in": "Raman", "gruneisen_parameter": 0.06, "slope_cm-1_per_GPa": 2.1, "kinetic_energy_and_motion": "O 80%, Cr 20%; stretches Cr–O"}, {"frequency_cm-1": 926, "symmetry": "Bu", "allowed_in": "infrared", "gruneisen_parameter": -0.01, "slope_cm-1_per_GPa": -0.2, "kinetic_energy_and_motion": "O 84%, Cr 16%; stretches Cr–O"}, {"frequency_cm-1": 946, "symmetry": "Ag", "allowed_in": "Raman", "gruneisen_parameter": 0.02, "slope_cm-1_per_GPa": 0.7, "kinetic_energy_and_motion": "O 90%; stretches Cr–O"}, {"frequency_cm-1": 981, "symmetry": "Bu", "allowed_in": "infrared", "gruneisen_parameter": 0.09, "slope_cm-1_per_GPa": 3.6, "kinetic_energy_and_motion": "O 74%, Cr 26%; stretches Cr–O"}, {"frequency_cm-1": 1031, "symmetry": "Ag", "allowed_in": "Raman", "gruneisen_parameter": 0.07, "slope_cm-1_per_GPa": 3.1, "kinetic_energy_and_motion": "O 69%, Cr 31%; stretches Cr–O"}], "bulk_modulus_GPa": 25, "percent_change_of_axes_for_1_percent_of_volume": {"a": 0.51, "b": 0.0, "c": 0.45}}, "ground_state": {"method": "r²SCAN+U", "program": "dft", "energy_above_hull_meV_per_atom": 0, "magnetic_order": "antiferromagnetic"}, "notes_on_the_results": {"notes": ["A separate calculation of its harmonic spectrum, by frozen waves, found no imaginary mode at its own wavevectors."]}, "run_times": {"this_property": ["r²SCAN+U relaxation in a fixed cell, 9 runs (24 atoms, 112 k-points, spin-polarised): from 43 s (3 steps) to 67 s (5 steps) on 16 vCPUs (AMD EPYC), summing to 8.4 min.", "r²SCAN+U finite-difference Γ-point phonons with their ground state, 3 runs (24 atoms, 48 k-points, spin-polarised): 12 to 17 min each on 16 vCPUs (Intel Xeon), summing to 42 min.", "Together these used 14 vCPU-hours."]}}